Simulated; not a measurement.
{"formula": "Fe4B6O12S", "space_group": "Cm", "property": "effective masses", "method": {"name": "r²SCAN+U without spin–orbit coupling or phonons, as the bare bands' conductivity masses, averaged over each edge's carriers at 300 K", "program": "The DFT code and BoltzTraP2 26.3.1"}, "notes": ["A carrier's mass is the harmonic mean over directions.", "The distance to the next band is the least at one k-point, among the states within 0.1 eV of the edge.", "The masses are averaged over magnetic domains.", "A density-of-states mass is that of one band with both spins which would hold as many carriers.", "The moments are held in their order, which a real crystal may have lost at 300 K. Another order, even of nearly the same energy, can halve or double a heavy mass.", "Values are capped at 50 mₑ. A heavier mass is only rough, and the interpolation's noise can make it far too light.", "These masses can depend strongly on the U, and with the same U two codes differed by a quarter in one of our tests. Real carriers in such a crystal may hop as small polarons, which are left out.", "Coordinates of k are in the reciprocal axes of the conventional cell.", "The remaining notes are on the crystal's structure and ground state.", "In our tests on oxides, the gap in r²SCAN with a U missed measured ones by 0.5 eV on average, and was about as often too wide as too narrow.", "r²SCAN+U can choose the wrong magnetic order, or give one to a crystal that really has none.", "With a U, an order of the d orbitals can distort a crystal far more than it really does."], "caution": "Some of these results are doubtful; see the notes after them.", "values": {"electron_mass_mₑ": "over 50", "electron_masses_by_direction_mₑ": {"at 16° from the normal to the bc plane": 33, "at 16° from c": "over 50", "along b": "over 50"}, "electron_density_of_states_mass_mₑ": 22, "effective_density_of_conduction_states_at_300_K_per_cm3": 2.5e+21, "conduction_bottom_at": "zone-boundary point k = (0.5, 0.5, −0.5)", "distance_to_the_next_conduction_band_of_its_spin_eV": 0.05, "distance_to_the_conduction_bottom_of_the_other_spin_eV": 0.01, "hole_mass_mₑ": 20, "hole_masses_by_direction_mₑ": {"along b": 13, "at 9° from a": 22, "at 9° from the normal to the ab plane": 37}, "hole_density_of_states_mass_mₑ": 15, "effective_density_of_valence_states_at_300_K_per_cm3": 1.4e+21, "valence_top_at": "zone-boundary point k = (0.5, 0.5, −0.5)", "distance_to_the_next_valence_band_of_its_spin_eV": 0.05, "distance_to_the_valence_top_of_the_other_spin_eV": 0.01}, "structure": {"cell": {"a": 7.711, "b": 10.853, "c": 6.677, "beta": 124.85}, "sites": [["Fe", "2a", 0, 0, 0], ["Fe", "2a", 0.3439, 0, 0.6909], ["Fe", "4b", 0.0194, 0.3253, 0.3426], ["B", "4b", 0.2242, 0.3742, 0.0982], ["B", "4b", 0.3497, 0.2492, 0.8458], ["B", "4b", 0.4743, 0.3739, 0.5949], ["O", "2a", 0.0579, 0, 0.6282], ["O", "2a", 0.7781, 0, 0.0664], ["O", "4b", 0.1413, 0.2106, 0.6323], ["O", "4b", 0.2823, 0.3507, 0.3482], ["O", "4b", 0.3475, 0.2871, 0.0564], ["O", "4b", 0.4188, 0.3559, 0.7705], ["O", "4b", 0.494, 0.1417, 0.9264], ["S", "2a", 0.3467, 0, 0.3446]], "relaxed_in": "r²SCAN+U (U = 2.5 eV on Fe)", "starting_structure": "a guess, made by putting other elements into another crystal's structure, and relaxing or resizing it with learned potentials"}, "ground_state": {"method": "r²SCAN+U", "program": "dft", "energy_above_hull_meV_per_atom": 0, "magnetic_order": "ferrimagnetic"}, "notes_on_the_results": {"notes": ["Electrons, whose edge lies at the zone-boundary point k = (0.5, 0.5, −0.5): 33.3 mₑ at 16° from the normal to the bc plane, 89 at 16° from c and 110 along b, with a harmonic mean of 60. Their density-of-states mass, that of one band with both spins which would hold as many carriers as all their valleys do, is 21.7 mₑ. At the edge's own wavevector, the next band of its spin lies 0.15 eV higher. Among the states within 0.1 eV of the edge, that vertical distance falls to about 0.05 eV. The other spin's edge lies about 0.01 eV higher.", "The valence band comes within 0.02 eV of its top at the zone-boundary point k = (0.5, 0.5, −0.5) too.", "The remaining notes are on the crystal's structure and ground state.", "The crystal's structure is within 0.1 Å of space group I-43m.", "The crystal's relaxation began in space group I-43m with 23 atoms in the primitive cell, and didn't keep that symmetry.", "One compound that might be among its lowest competing phases, Fe₇S₈ (from the Materials Project, space group P3_121, with 45 atoms in its primitive cell), went uncalculated, so the energy above the hull may be too low.", "Its opposed Fe moments are equal, as in an antiferromagnet, and it counts as ferrimagnetic only because no symmetry relates their sites."], "on_the_method": {"known_error": "We have no test on magnets or on bands as narrow as its electrons' and holes', whose masses depend strongly on the functional and the U, and whose real carriers often hop as small polarons."}}, "run_times": {"this_property": ["r²SCAN+U single point with band energies, 4 runs (23 atoms, 180 k-points, spin-polarised): from 66 s (bands at 128 k-points) to 2.5 min (bands at 320 k-points) on 16 vCPUs (AMD EPYC), summing to 6.7 min.", "BoltzTraP2, band interpolation and Boltzmann transport (23 atoms, 10 bands, 278 irreducible k-points): 7 s on 4 vCPUs (Intel Xeon).", "Together these used 1.8 vCPU-hours."]}}